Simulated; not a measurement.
{"formula": "Rh2AuZn8", "space_group": "C2/m", "property": "electric field gradients and quadrupole couplings", "method": {"name": "r²SCAN", "program": "dft", "known_error": "These runs use's own PAW data, which differ from the ground state's."}, "notes": ["The gradients are for atoms at rest. Vzz is the tensor's principal value of largest size. A coupling is the size of eQVzz/h, for the isotope's tabulated quadrupole moment Q (Stone, IAEA, INDC(NDS)-0833, 2021). A site's number counts its element's sites in the structure's order.", "Spin–orbit coupling is left out, which can move the gradients at and beside Au. In our tests it moved some heavy elements' by next to nothing, and Bi's in Bi₂Se₃ by over half.", "At Rh, Zn1, Zn2, Zn3 and Zn4, a coarser mesh of k-points may change the gradient by up to a quarter, or by 0.04 × 10²¹ V/m² where it is small."], "caution": "Some of these results are doubtful; see the notes after them.", "structure": {"cell": {"a": 13.298, "b": 4.003, "c": 6.437, "beta": 114.26}, "sites": [["Rh", "4i", 0.2836, 0, 0.347], ["Au", "2a", 0, 0, 0], ["Zn", "4i", 0.108, 0, 0.4489], ["Zn", "4i", 0.1807, 0, 0.899], ["Zn", "4i", 0.3522, 0, 0.7952], ["Zn", "4i", 0.4625, 0, 0.2787]], "relaxed_in": "r²SCAN", "starting_structure": "a calculated one from the Alexandria database"}, "values": {"sites": {"Rh": {"Vzz_1e21_V_per_m2": -3.13, "asymmetry": 0.83}, "Au": {"Vzz_1e21_V_per_m2": -10.0, "asymmetry": 0.3, "Vzz_axis": "at 48° to its shortest bond (to Zn)", "isotope": "197Au", "quadrupole_coupling_size_MHz": 132, "highest_NQR_line_MHz": 67.1}, "Zn1": {"Vzz_1e21_V_per_m2": 3.99, "asymmetry": 0.5, "isotope": "67Zn", "quadrupole_coupling_size_MHz": 11.8, "highest_NQR_line_MHz": 3.38}, "Zn2": {"Vzz_1e21_V_per_m2": 3.82, "asymmetry": 0.88, "isotope": "67Zn", "quadrupole_coupling_size_MHz": 11.3, "highest_NQR_line_MHz": 3.04}, "Zn3": {"Vzz_1e21_V_per_m2": 2.34, "asymmetry": 0.59, "isotope": "67Zn", "quadrupole_coupling_size_MHz": 6.89, "highest_NQR_line_MHz": 1.95}, "Zn4": {"Vzz_1e21_V_per_m2": -4.8, "asymmetry": 0.32, "isotope": "67Zn", "quadrupole_coupling_size_MHz": 14.2, "highest_NQR_line_MHz": 4.17}}}, "ground_state": {"method": "r²SCAN", "program": "dft", "energy_above_hull_meV_per_atom": 51, "magnetic_order": "none"}, "notes_on_the_results": {"notes": ["By Löwdin's projections in the DFT code, Au's d orbitals hold 9.76 electrons, and dxy + dx²−y² − (dxz + dyz)/2 − dz² is +0.01, with z along the axis of Vzz. These counts move charge from anions to cations, so they compare only between sites with like neighbours, and to about 0.03 electron. A positive imbalance makes Vzz more positive, but uneven p orbitals, which aren't counted, often outweigh it.", "The gradient at Au is less sure than the known error says. Those of linear gold(I) were 11 to 38% too small, and those of square-planar gold(III) up to 1.9 mm/s off, most of all where the measured one is near zero.", "Where the asymmetry is near 1, Vzz's sign and axis say little."]}, "run_times": {"this_property": ["r²SCAN single point with electric field gradients (11 atoms, 1,296 k-points): 2.0 min on 4 vCPUs (Intel Xeon).", "r²SCAN single point with electric field gradients on a coarser k-mesh as a check (11 atoms, 576 k-points): 54 s on 4 vCPUs (Intel Xeon).", "r²SCAN single point (11 atoms, 576 k-points): 27 s on 16 vCPUs (Intel Xeon).", "Together these used 19 vCPU-minutes."]}}